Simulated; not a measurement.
{"formula": "WSi2", "space_group": "P6_222", "property": "band gap's change with temperature", "method": {"name": "the non-adiabatic theory of Allen, Heine and Cardona, with r²SCAN's electrons and harmonic phonons from displaced atoms in a supercell, and a learned potential's thermal expansion", "program": "VASP 6.6.1, with our DFT code for the Born charges, the electronic permittivity and the expansion's effect on the gap; UPET 0.3.1 for the learned potentials; phonopy 4.13.0 to test the phonons; and our own scripts for the force constants, the longest polar waves, Fröhlich's estimate and the expansion", "known_error": "In our tests on tetrahedral group IV, III–V and II–VI semiconductors, 12 slopes near 300 K were typically 12% off measurement, mostly too gentle, and 15 zero-point shifts 40% off (most against the values in Miglio et al., arXiv:2011.12765), mostly too large in size, but other crystals may err far more: in LiH the method missed nearly all of the gap's measured fall from 0 to 300 K."}, "notes": ["The thermal expansion is by the quasi-harmonic approximation to first order, in the learned potential PET-OMAD, on a structure that the potential relaxed and DFT didn't. Its strains are put on the cell that is given, and DFT gives their effect on the gap.", "Such potentials' expansions are typically 10 to 20% off measurement, and sometimes far more, and they often err on which axis expands more.", "The phonons were calculated in one supercell, of 162 atoms and with one wave vector for its electrons, and interpolated to a mesh of 16×16×12, with a correction for longer polar waves.", "The interpolation has the atoms' dipoles but not their quadrupoles, which overstates the piezoelectric coupling to sound, and can steepen the gap's fall by a few hundredths of a meV/K.", "With W, spin–orbit coupling can change an edge and its shift.", "Each shift, and each change of the cell, is from the static crystal, whose atoms are at rest. A band edge's shift is positive upward in energy. The edges' wave vectors are the ground state's, and a real or warm crystal may order its valleys otherwise. Excitons, spin–orbit coupling and the phonons' anharmonicity are left out.", "Fröhlich's binding, αħω, is what the field of the polar phonons alone would give a carrier at its band edge, and is only for comparison. Its mass is the square of the mean of √m over directions and over the edge's bands, a polar phonon's energy from the edge.", "The remaining notes are on the crystal's structure and ground state.", "A real form can lie above another if it is made at high pressure or temperature. DFT can also misrank two forms, as r²SCAN puts rutile above anatase, and hcp Co above bcc.", "In an intermetallic compound, boride, carbide or silicide of a transition metal, the gap in r²SCAN can be too wide as well as too narrow."], "caution": "Some of these results are doubtful; see the notes after them.", "values": {"slope_at_300_K_meV_per_K": null, "zero_point_shift_meV": null, "shift_at_300_K_meV": null}, "structure": {"cell": {"a": 4.58, "c": 6.609}, "sites": [["W", "3c", 0.5, 0, 0], ["Si", "6i", 0.1636, 0.3272, 0]], "relaxed_in": "r²SCAN", "starting_structure": "a calculated one from the Materials Project"}, "ground_state": {"method": "r²SCAN", "program": "our DFT code", "energy_above_hull_meV_per_atom": 72, "band_gap_eV": 0.12, "band_gap_with_spin_orbit_eV": 0.1, "magnetic_order": "none"}, "notes_on_the_results": {"notes": ["No value is given.", "In VASP's runs for the vibrations its gap is only 0.13 eV, which is under the 0.2 eV from which we trust the theory.", "The run's numbers follow all the same, and may be far off.", "At a fixed lattice, zero-point motion moves the valence edge (at L) by −6 meV and the conduction edge (at M) by −34, and so the gap by −28.", "At 300 K these are −24, −61 and −37 meV.", "For comparison, the long-range field of polar phonons alone would bind a hole by 10 meV (α = 0.22, with ⟨√m⟩² = 0.47 electron masses), and an electron by 9 meV (α = 0.2, with ⟨√m⟩² = 0.37 electron masses).", "That is Fröhlich's αħω, with ε∞ = 26.1, ε₀ = 50.8 and a mean polar phonon of 46 meV.", "The phonons' mean energy is 34 meV.", "The atoms' root mean square displacements along one axis at 0 and 300 K are, in pm: Si 4.4 and 6.0; W 2.5 and 4.6.", "The expansion changes the volume by +0.49% at 0 K and +0.92% at 300 K, by which temperature it has changed a by +0.32% and c by +0.27%.", "That would move the gap by +2 meV at 0 K and +2 meV at 300 K, with a slope of 0.000 meV/K.", "A second learned potential, PET-MAD, gives its own expansion, likewise of a structure that it relaxed, which moves the gap by +4 meV at 0 K and +6 meV at 300 K, with a slope of +0.011 meV/K.", "In all, the gap lies −26 meV from the static crystal's at 0 K, and −35 meV at 300 K.", "Near 300 K it changes by −0.068 meV/K: −0.068 by vibrations and 0.000 by expansion.", "With the static gap of 0.12 eV in r²SCAN, that leaves 0.09 eV at 300 K.", "None of these shifts is settled.", "Halving that mesh moves the shifts at 0 and 300 K by 6 and 2 meV, and the slope by 0.03 meV/K.", "The gap is narrower than any on which the supercell's one wave vector has been tested, so that may screen the vibrations wrongly.", "In VASP's runs for the vibrations, the gap between the wave vectors of the ground state's edges is 0.13 eV before any shift.", "The remaining notes are on the crystal's structure and ground state.", "The crystal lies 72 meV per atom above another structure of this formula, a measured one (COD 1532195) in space group I4/mmm."]}, "run_times": {"this_property": ["Our DFT code, r²SCAN single point, 8 runs (9 atoms): from 7 s (245 k-points) to 10 s (384 k-points) on 4 vCPUs (AMD EPYC), summing to 70 s.", "Our DFT code, r²SCAN DFPT permittivity and Born charges with their ground state (9 atoms, 245 k-points, 700-point k-mesh for the density and further k-points of its own for the field's response): 15 s on 16 vCPUs (AMD EPYC).", "The learned potential PET-OMAD, relaxation, and quasi-harmonic phonons in supercells (9-atom unit cell): 71 s on 4 vCPUs (Intel Xeon).", "Our DFT code, r²SCAN single point with band energies, 9 runs (9 atoms, 245 k-points): from 8 s (bands at 14 k-points) to 15 s (bands at 95 k-points) on 4 vCPUs (AMD EPYC), summing to 1.8 min.", "The learned potential PET-MAD, relaxation, and quasi-harmonic phonons in supercells (9-atom unit cell): 3.5 min on 4 vCPUs (AMD EPYC)."]}}